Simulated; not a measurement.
{"formula": "MnFeGa", "space_group": "I4mm", "property": "optical response and colour of a metal", "method": {"name": "r²SCAN", "program": "dft", "known_error": "In our tests on 21 metals, its reflectance near 633 nm missed the measured one by 4 percentage points in the median, but by 19 to 28 in copper, TiN and AuAl₂, and in an earlier test by 38 in VN."}, "notes": ["The spectrum is that of independent particles, without local fields or spin–orbit coupling. The free electrons' damping isn't calculated, but taken as 0.1 eV. The transitions between bands are smeared by 0.1 eV, and their lifetimes, which would smooth peaks and dips, are left out.", "A reflectance is a flat surface's at normal incidence, and the colour is that of its mirror reflection in daylight. They and ε are means over polarisations. The film is free-standing and has that mean ε, and the sunlight is AM1.5G. The sphere is far smaller than the wavelength, and a value for a range is a mean over photon energy.", "These are the figures of the magnetic order that is given, and can change much with that order. The plasma energy and colour can be far off if the moments are false.", "The lowest plasmon is taken as the first energy at which ε₁ rises through zero with an ε₂ under 2, or under 5 if that zero is sharp. The strongest peak of energy loss can lie far higher. Over 8 eV ε₁ often grazes zero, so the plasmon can be many eV wide, and another zero could have counted. Its energy hasn't been tested against measurement.", "The remaining notes are on the crystal's structure and ground state.", "r²SCAN puts the magnetic metals Cr, Fe and Co too low in energy beside many of their compounds, so one that has been made can seem unstable, most of all where that element is among its competing phases.", "r²SCAN can give a metal moments that are too large, or that the real one lacks, and can choose the wrong order.", "r²SCAN's large moments on Mn made several metals' volumes over 5% too large in our tests."], "caution": "The crystal's structure or ground state is in some doubt; see the notes after the results.", "values": {"unscreened_plasma_energy_of_free_electrons_eV": 5.92, "least_unscreened_plasma_energy_over_polarisations_eV": 5.86, "polarisation_of_plasmon_and_onset": "none, as they are those of the mean ε", "lowest_plasmon_eV": 16.93, "interband_onset_eV": null, "reflectance_percent": {"450 nm": 47, "550 nm": 49, "633 nm": 47, "650 nm": 47}, "permittivity_at_633_nm": {"ε1": 1.8, "ε2": 15}, "interband_ε2": {"0.5 eV": 25, "0.75 eV": 19, "1 eV": 22, "1.25 eV": 20, "1.5 eV": 15, "2 eV": 15, "3 eV": 12, "5 eV": 7.7}, "colour_CIELAB": {"L*": 75, "a*": -2, "b*": 2, "C*": 3}, "sunlight_absorbed_by_an_opaque_piece_percent": 42, "daylight_through_a_10_nm_film_percent": 28, "width_of_hyperbolic_range_eV": 0.0, "absorption_of_a_small_sphere_in_water_um2_per_um3": {"400 to 700 nm": 18, "700 to 1350 nm": 7.5}, "mean_interband_ε2_from_800_to_2500_nm": 20}, "structure": {"cell": {"a": 3.067, "c": 8.495}, "sites": [["Mn", "2a", 0, 0, 0], ["Fe", "2a", 0, 0, 0.3345], ["Ga", "2a", 0, 0, 0.6767]], "relaxed_in": "r²SCAN", "starting_structure": "a calculated one from the Alexandria database"}, "ground_state": {"method": "r²SCAN", "program": "dft", "energy_above_hull_meV_per_atom": 98, "magnetic_order": "ferromagnetic"}, "notes_on_the_results": {"notes": ["The free electrons' plasma energy is 5.92 eV (6.0 across c and 5.9 along c). The mean ε₁ first rises through zero at 1.82 eV, but with an ε₂ of 14 that is too damped to count as a plasmon. The lowest zero that is sharp, or has little loss, is the plasmon at 16.93 eV.", "Up to 8 eV, the mean ε₂ of the transitions between bands has local peaks of 16 at 2.1 eV and 10 at 6.5 eV. It is already over 1 at 0.3 eV, the lowest energy that is looked at, so no onset is given. A clear window, in which it stays under 1 just above the plasmon, is looked for only where the plasmon lies under 5 eV.", "The absorption of a small sphere of it in water has no strong, clear peak between 0.5 and 5 eV, but rises to 55 μm² per μm³ by 5 eV. The sphere's plasmon needs ε₁ near −3.5 and a small ε₂.", "From 4.09 eV to 5.84 eV, ε₁ is negative for one polarisation and positive for another, and that is the widest of several such stretches. But to count as hyperbolic it has to be larger in size than ε₂ in both, and no such range is 0.05 eV wide. Within that stretch it comes nearest at 4.90 eV, where ε is 1.0 + 7.9i across c and −0.95 + 7.4i along c.", "The remaining notes are on the crystal's structure and ground state.", "The crystal's relaxation moved far from the starting structure.", "Another structure of this formula, one from OQMD in space group Pnma, lies 86 meV per atom below the crystal."]}, "run_times": {"this_property": ["r²SCAN single point with independent-particle optics (3 atoms, 5,400 k-points, 2,700-point k-mesh for the optics, 50 bands, k·p interpolation between the k-points, spin-polarised): 2.0 min on 4 vCPUs (AMD EPYC)."]}}